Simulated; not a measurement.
{"formula": "CaNiAl9", "space_group": "P6_3/mmc", "property": "electric field gradients and quadrupole couplings", "method": {"name": "r²SCAN", "program": "dft", "known_error": "In our tests on 74 crystals, 83 quadrupole couplings of various elements lay typically 10% from the measured ones, and within 25% four times in five, though small ones can be far off."}, "notes": ["The gradients are for atoms at rest. Vzz is the tensor's principal value of largest size. A coupling is the size of eQVzz/h, for the isotope's tabulated quadrupole moment Q (Stone, IAEA, INDC(NDS)-0833, 2021). A site's number counts its element's sites in the structure's order."], "caution": "Some of these results are doubtful; see the notes after them.", "structure": {"cell": {"a": 7.516, "c": 7.907}, "sites": [["Ca", "2b", 0, 0, 0.25], ["Ni", "2c", "1/3", "2/3", 0.25], ["Al", "6h", 0.5229, 0.0458, 0.25], ["Al", "12k", 0.2088, 0.4176, 0.0163]], "relaxed_in": "r²SCAN", "starting_structure": "a calculated one from the Materials Project"}, "values": {"sites": {"Ca": {"Vzz_1e21_V_per_m2": -0.86, "asymmetry": 0.0, "isotope": "43Ca", "quadrupole_coupling_size_MHz": 0.848, "highest_NQR_line_MHz": 0.182}, "Ni": {"Vzz_1e21_V_per_m2": null}, "Al1": {"Vzz_1e21_V_per_m2": 1.96, "asymmetry": 0.01, "Vzz_axis": "at right angles to c", "isotope": "27Al", "quadrupole_coupling_size_MHz": 6.95, "highest_NQR_line_MHz": 2.09}, "Al2": {"Vzz_1e21_V_per_m2": 1.05, "asymmetry": 0.85, "Vzz_axis": "at 88° to its shortest bond (to Ni)", "isotope": "27Al", "quadrupole_coupling_size_MHz": 3.73, "highest_NQR_line_MHz": 1.01}}}, "ground_state": {"method": "r²SCAN", "program": "dft", "energy_above_hull_meV_per_atom": 2, "magnetic_order": "none"}, "notes_on_the_results": {"notes": ["In 10²¹ V/m², Vzz comes out as −0.32 (asymmetry 0.00) at Ni. That isn't given as a value, since it changes much with the k-points.", "By Löwdin's projections, Al1's p orbital along the axis of Vzz holds 0.66 electrons, and the two across it 0.72 each on average; Al2's p orbital along the axis of Vzz holds 0.73 electrons, and the two across it 0.76 each on average. These counts move charge from anions to cations, so they compare only between sites with like neighbours, and to about 0.03 electron. So small an imbalance says little about the gradient.", "At Ca, a coarser mesh of k-points may change the gradient by up to a quarter, or by 0.04 × 10²¹ V/m² where it is small.", "Where the asymmetry is near 1, Vzz's sign and axis say little."]}, "run_times": {"this_property": ["r²SCAN single point with electric field gradients, 2 runs (22 atoms): 6 s (648 k-points) and 10 s (7×7×7 k-mesh) on 16 vCPUs (AMD EPYC).", "r²SCAN single point (22 atoms, 7×7×7 k-mesh): 11 s on 16 vCPUs (AMD EPYC).", "Together these used 7.2 vCPU-minutes."]}}